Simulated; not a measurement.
{"formula": "K4Ac3NpTe8", "space_group": "R-3m", "property": "electric field gradients and quadrupole couplings", "method": {"name": "r²SCAN+rVV10", "program": "dft", "known_error": "In our tests on 74 crystals, none a known magnet or with a U, 83 quadrupole couplings lay typically 10% from the measured ones, but small ones can be far off, and in four salts with nearly degenerate d orbitals Fe's Mössbauer splittings were mostly 1.6 to 3 times too large."}, "notes": ["The gradients are for atoms at rest. Vzz is the tensor's principal value of largest size. A coupling is the size of eQVzz/h, for the isotope's tabulated quadrupole moment Q (Stone, IAEA, INDC(NDS)-0833, 2021). A site's number counts its element's sites in the structure's order.", "Spin–orbit coupling is left out, which can move the gradients at and beside Np and Te. In our tests it moved some heavy elements' by next to nothing, and Bi's in Bi₂Se₃ by over half.", "We haven't compared a gradient at Ac with measurement, so the known error doesn't cover it.", "The gradients are those of the magnetic state, whose order, uneven filling of the orbitals or slight distortion can give a site a gradient or an asymmetry that the structure's symmetry forbids. Where it makes a site's atoms differ, the largest is given. An NQR line leaves out the hyperfine field of that order, which would split it.", "The remaining notes are on the crystal's structure and ground state.", "A partly filled 5f shell has several states in r²SCAN, and a calculation can end in one that is up to 0.1 eV per atom above the lowest, with another gap and another ranking of the magnetic orders.", "The ground state's moments on neptunium are the spins alone, without the orbital moments that spin–orbit coupling brings. The real moments on neptunium, and their order, may be quite different, or they may vanish.", "With moments on an open 5f shell, the gap in r²SCAN+rVV10 was typically one to two thirds of HSE06's in our tests, both without spin–orbit coupling, which may narrow them.", "With spin–orbit coupling a gap in r²SCAN+rVV10 is usually too narrow, so it needn't be nearer the real one than the gap without.", "r²SCAN+rVV10 can choose the wrong magnetic order, or give one to a crystal that really has none."], "caution": "The crystal's structure or ground state is in some doubt; see the notes after the results.", "structure": {"cell": {"a": 9.535, "c": 24.257}, "sites": [["K", "3a", 0, 0, 0], ["K", "9e", 0.5, 0, 0], ["Ac", "9d", 0.5, 0, 0.5], ["Np", "3b", 0, 0, 0.5], ["Te", "6c", 0, 0, 0.2434], ["Te", "18h", 0.1614, 0.8386, 0.5743]], "relaxed_in": "r²SCAN+rVV10", "starting_structure": "a calculated one from the Alexandria database"}, "values": {"sites": {"K1": {"Vzz_1e21_V_per_m2": -0.38, "asymmetry": 0.0, "Vzz_axis": "along c", "isotope": "39K", "quadrupole_coupling_size_MHz": 0.559, "highest_NQR_line_MHz": 0.28}, "K2": {"Vzz_1e21_V_per_m2": -0.49, "asymmetry": 0.39, "Vzz_axis": "along c", "isotope": "39K", "quadrupole_coupling_size_MHz": 0.719, "highest_NQR_line_MHz": 0.369}, "Ac": {"Vzz_1e21_V_per_m2": 5.4, "asymmetry": 0.38}, "Np": {"Vzz_1e21_V_per_m2": null}, "Te1": {"Vzz_1e21_V_per_m2": 1.21, "asymmetry": 0.0}, "Te2": {"Vzz_1e21_V_per_m2": 3.55, "asymmetry": 0.35}}}, "ground_state": {"method": "r²SCAN+rVV10", "program": "dft", "energy_above_hull_meV_per_atom": 0, "magnetic_order": "ferromagnetic", "kind_of_order_is_decided_in_this_method": false}, "notes_on_the_results": {"notes": ["In 10²¹ V/m², Vzz comes out as +5.25 (asymmetry 0.00) at Np. That isn't given as a value, since the f shell may be partly filled, and this calculation can't be relied on for which of its orbitals are filled.", "The remaining notes are on the crystal's structure and ground state.", "The magnetic order is undecided, since the lowest states are too close to rank with confidence.", "The gap depends on the order: in r²SCAN+rVV10 and on the same k-points, another state, with opposed spins and no net moment, has a gap that is 0.09 eV wider."]}, "run_times": {"this_property": ["r²SCAN+rVV10 single point with electric field gradients (16 atoms, 4×4×4 k-mesh, spin-polarised): 33 s on 16 vCPUs (AMD EPYC)."]}}